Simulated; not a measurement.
{"formula": "Sr4PS2", "space_group": "Cmcm", "property": "Bader charges", "method": {"name": "r²SCAN+rVV10, with Bader's analysis of the density", "program": "our DFT code", "known_error": "In our tests on over 100 crystals, our DFT code's and VASP's mean charges of an element differed by 0.01 e in the median, and by about 0.3 e at most, in perchlorates, where our DFT code's match a calculation with all the electrons."}, "notes": ["Sites are numbered by element in the order of the structure's list, and are given only where an element's atoms differ by 0.05 e or more.", "A Bader charge is not an oxidation state: in a salt it's usually smaller, and in an alloy it also counts how the atoms share the space.", "Our own script averages the atoms' charges, and gives any maximum of the density on a bond between two like atoms of a non-metal or metalloid to those atoms.", "Electrons between the atoms, as in an electride, count as an atom's unless the density has a maximum there.", "The remaining notes are on the crystal's structure and ground state.", "r²SCAN+rVV10 can give a metal moments that are too large, or that the real one lacks, and can choose the wrong order."], "caution": "The crystal's structure or ground state is in some doubt; see the notes after the results.", "values": {"mean_charges_e": {"Sr": 1.39, "P": -2.09, "S": -1.57}, "charges_of_unlike_sites_e": {"Sr1": 1.49, "Sr2": 1.34, "Sr3": 1.36}, "mean_basin_volumes_Å3": {"Sr": 21.5, "P": 46.6, "S": 35.9}, "electrons_outside_the_atoms_per_formula_unit": 0.31}, "structure": {"cell": {"a": 4.267, "b": 13.868, "c": 14.232}, "sites": [["Sr", "4a", 0, 0, 0], ["Sr", "4c", 0, 0.4555, 0.25], ["Sr", "8f", 0, 0.2738, 0.6272], ["P", "4c", 0, 0.1149, 0.25], ["S", "8f", 0, 0.3662, 0.0576]], "relaxed_in": "r²SCAN+rVV10", "starting_structure": "a calculated one from the Alexandria database"}, "ground_state": {"method": "r²SCAN+rVV10", "program": "our DFT code", "energy_above_hull_meV_per_atom": 83, "magnetic_order": "ferromagnetic", "kind_of_order_is_decided_in_this_method": false}, "notes_on_the_results": {"notes": ["The density has maxima away from the nuclei, whose 0.31 electrons per formula unit belong to no atom.", "The basins leave out 3% of the cell, where the density is under 0.001 electrons per bohr³ or belongs to no atom.", "The remaining notes are on the crystal's structure and ground state.", "The magnetic order is undecided, since a rougher run with opposed spins, which are slight within the atomic spheres, ended near or below parallel spins and wasn't followed up.", "The ground state's bands, in r²SCAN+rVV10, touch or overlap only slightly, and that functional can close a real gap."]}, "run_times": {"this_property": ["Our DFT code, r²SCAN+rVV10 single point with Bader charges (14 atoms, 240 k-points, spin-polarised): 42 s on 16 vCPUs (AMD EPYC)."]}}